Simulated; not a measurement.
{"formula": "CrNiRh2", "space_group": "P4/mmm", "property": "magnetic moments under pressure", "method": {"name": "r²SCAN, from cells of slightly less and more volume with the shape and atoms relaxed, at 0 K", "program": "dft", "known_error": "In our tests of r²SCAN on three strongly magnetic metals, the net moment's fall with pressure was within 12% of the measured one in two of them, but three times too small in YFe₂, and in 29 crystals whose d ln m/d ln V was 1 or more, another meta-GGA found no magnetic order in half, and typically differed by a factor of two in the rest."}, "notes": ["The remaining notes are on the crystal's structure and ground state.", "r²SCAN puts the magnetic metals Cr, Fe and Co too low in energy beside many of their compounds, so one that has been made can seem unstable, most of all where that element is among its competing phases.", "r²SCAN can give a metal moments that are too large, or that the real one lacks, and can choose the wrong order."], "structure": {"cell": {"a": 3.768, "c": 3.622}, "sites": [["Cr", "1a", 0, 0, 0], ["Ni", "1c", 0.5, 0.5, 0], ["Rh", "2e", 0, 0.5, 0.5]], "relaxed_in": "r²SCAN", "starting_structure": "a calculated one, made by putting other elements into a structure from the Materials Project or the Crystallography Open Database and relaxing it with the learned potential PET-OMat"}, "values": {"log_moment_slope_with_log_volume": 1.7, "hydrostatic_bulk_modulus_GPa": 204}, "ground_state": {"method": "r²SCAN", "program": "dft", "energy_above_hull_meV_per_atom": 28, "magnetic_order": "ferrimagnetic"}, "notes_on_the_results": {"notes": ["With 2% less and more volume (steps of 0.02 in ln V), and the shape and atoms relaxed, in the same magnetic order, the pressure changes by +4.29 and −3.86 GPa, which is a bulk modulus of 204 GPa. Each 1% of volume changes a by 0.32% and c by 0.36%.", "The integral of the spin density's size, which is 1.28 μB per atom, changes by −3.45% when squeezed and by +3.34% when stretched, so d ln m/d ln V is 1.70. The net moment changes by −0.035 and +0.041 μB per formula unit."]}, "run_times": {"this_property": ["r²SCAN relaxation in a fixed cell, 5 runs (4 atoms, 4,050 k-points, spin-polarised, 1 step): 11 to 13 s each on 16 vCPUs (AMD EPYC), summing to 60 s."]}}